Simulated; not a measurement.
{"formula": "Ca3ZnN", "space_group": "Pm-3m", "property": "relaxed structure and formation energy", "method": {"name": "r²SCAN", "program": "dft", "known_error": "On compounds other than oxides and halides in our tests, it missed measured formation enthalpies by 0.06 eV per atom and volumes by 1.6% on average. Its competing phases and elements may have used any of our builds. Put on one zero, their energies agreed within 0.13 meV per atom in nine of ten, but about one magnetic run in fifty ended in another state."}, "notes": ["A learned potential took the relaxation's first steps, and DFT finished it. No distortion of lower symmetry was looked for, except any that an order of spins or orbitals brings, so the crystal may be unstable against one.", "The hull is built from a list of measured and predicted phases of these elements, in the same method. Most of those were relaxed by a learned potential and then loosely by DFT, which in a few left the potential's cell as it was.", "The formation energy is relative to fcc Ca, hcp Zn and N₂ molecules.", "Our list of phases has no other structure of this formula, so none was compared.", "Its gap is called direct or indirect in the zone of the magnetic cell, which is twice as large as the crystal's primitive cell and folds its bands.", "r²SCAN can choose the wrong magnetic order, or give one to a crystal that really has none."], "caution": "Some of these results are doubtful; see the notes after them.", "structure": {"cell": {"a": 4.868}, "sites": [["Ca", "3c", 0, 0.5, 0.5], ["Zn", "1a", 0, 0, 0], ["N", "1b", 0.5, 0.5, 0.5]], "relaxed_in": "r²SCAN", "before_relaxation": {"source": "a calculated one from the Alexandria database", "space_group": "Pm-3m", "cell": {"a": 4.899}, "sites": [["Ca", "3c", 0, 0.5, 0.5], ["Zn", "1a", 0, 0, 0], ["N", "1b", 0.5, 0.5, 0.5]]}}, "values": {"formation_energy_eV_per_atom": -0.607, "energy_above_hull_meV_per_atom": 32, "cohesive_energy_eV_per_atom": 3.11, "band_gap_eV": 0.42, "gap_is_direct": false, "least_direct_gap_eV": 0.57, "density_g_per_cm3": 2.87, "volume_Å3_per_atom": 23.08, "magnetic_order": "antiferromagnetic", "kind_of_order_is_decided_in_this_method": true, "net_moment_μB_per_formula_unit": 0.0, "dimensions_of_bonding": 3, "is_polar": false, "nearest_neighbours_Å": {"Ca–N": 2.43, "Ca–Zn": 3.44}, "neighbours": {"Ca": "2 N at 2.43 Å (180° apart), 8 Ca at 3.44 Å and 4 Zn at 3.44 Å", "Zn": "12 Ca at 3.44 Å [cuboctahedron]", "N": "6 Ca at 2.43 Å [NCa₆ octahedron]"}, "lowest_mixture_of_other_formulas": [{"formula": "Ca2N", "space_group": "R-3m", "share_of_atoms": 0.6, "formation_energy_eV_per_atom": -0.897, "structure_is_from": "the Materials Project"}, {"formula": "CaZn", "space_group": "Pnma", "share_of_atoms": 0.4, "formation_energy_eV_per_atom": -0.252, "structure_is_by_analogy": true}], "energy_above_that_mixture_meV_per_atom": 32}, "notes_on_the_results": {"notes": ["The relaxed crystal is itself among the listed phases, one from Alexandria.", "In r²SCAN, a gap as narrow as this crystal's is often half the real one, or less."]}, "run_times": {"relaxation_and_ground_state": ["The learned potential PET-MAD, first guess at the structure, which DFT may not use (5 atoms): 14 s on 4 vCPUs (AMD EPYC).", "r²SCAN single point, 12 runs: from 6 s (5 atoms, 5×5×5 k-mesh, spin-polarised) to 27 s (10 atoms, 216 k-points, spin-polarised, light settings) on 4 vCPUs (Intel Xeon), summing to 2.3 min.", "r²SCAN relaxation, 7 runs (5 atoms): from 12 s (500 k-points, 2 steps) to 22 s (500 k-points, spin-polarised, 4 steps) on 4 vCPUs (Intel Xeon), summing to 2.0 min.", "r²SCAN relaxation (10 atoms, 6×6×6 k-mesh, spin-polarised, 2 steps): 4 s on 16 vCPUs (AMD EPYC).", "r²SCAN single point with band energies, 2 runs (10 atoms, 6×6×6 k-mesh, spin-polarised): 17 s (bands at 9 k-points) and 28 s (bands at 29 k-points) on 4 vCPUs (Intel Xeon).", "Together these used 22 vCPU-minutes."]}}